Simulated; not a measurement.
{"formula": "Si3N4", "space_group": "Fd-3m", "property": "the band gap in the modified Becke–Johnson potential, a semilocal stand-in for a hybrid", "method": {"name": "the mBJ potential, starting from the crystal as relaxed in r²SCAN", "program": "VASP 6.6.1", "run_in": "mBJ", "in_general": "Tran and Blaha's potential (2009) is made for gaps. It is self-consistent on the ground state's structure and magnetic order, without spin–orbit coupling. In our tests against measured gaps, it erred by 0.2 eV without bias for 29 common s–p semiconductors, where r²SCAN was 0.55 too low. mBJ averaged 0.7 too low for wide-gap insulators, 0.4 for empty d shells and 1.3 for copper(I). Open d shells can be far off. VASP gives the potential and its levels, and our own scripts find the band edges.", "caveats": ["The authors of mBJ fitted its two parameters to the measured band gaps of 23 solids, and this crystal may have been among them."]}, "structure": {"origin_choice": 2, "cell": {"a": 7.73}, "sites": [["Si", "8a", 0.125, 0.125, 0.125], ["Si", "16d", 0.5, 0.5, 0.5], ["N", "32e", 0.2574, 0.2574, 0.2574]], "relaxed_in": "r²SCAN", "starting_structure": "a calculated one from the Open Quantum Materials Database"}, "values": {"band_gap_in_mBJ_in_eV": 4.83, "excess_of_the_least_direct_gap_over_the_band_gap_in_mBJ_in_eV": 0.02}, "notes_on_the_results": {"notes": ["Band gap in mBJ, by VASP, on the structure that r²SCAN gave: 4.83 eV, indirect, from a point near k = (0.28, 0.28, 0) to Γ. The least direct gap is 4.85 eV, at Γ. Here k is in the reciprocal axes of the conventional cell.", "The potential's strength c, which follows from the cell's mean of |∇ρ|/ρ, is 1.30. Becke and Johnson's own potential has c = 1.", "Band gap in r²SCAN itself, by our DFT code in the ground state: 4.03 eV, indirect, from a point near k = (0.29, 0.29, 0) to Γ."]}, "run_times": {"this_calculation": ["VASP, mBJ ground state and band-edge search (14 atoms, 5×5×5 k-mesh): 37 s on 16 vCPUs (AMD EPYC)."]}}